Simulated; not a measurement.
{"formula": "SrMgAu10", "space_group": "Pmmm", "property": "orbital make-up of the electronic states", "method": {"name": "r²SCAN, with Löwdin's projections of the states", "program": "our DFT code", "known_error": "In our tests on 61 crystals, our DFT code and VASP agreed within 0.05 eV on a centre and 1 point on a share nine times in ten, but another choice of orbitals often changes a share by 10 to 60% of itself, and typically moves a centre by 0.1 eV, or by 0.3 for an early metal's d and 0.7 for a metal's p."}, "notes": ["Our DFT code projects the states on free atoms' orbitals, made orthogonal by Löwdin's method, and our own script averages over energy, so counts and shares are approximate.", "A shell's centre is the mean energy of the middle 80% of its filled states, over all its element's atoms, and its marks are the means around their 10% and 90% points. Its count includes its share of the bonds, so a formally empty shell has one too.", "Energies are from the Fermi level, and states are counted down to −12 eV. A shell may have gaps between its marks, so its centre is a mean and needn't be a level. Weight in a distant band can pull a mark far out, and the centre too.", "Densities of states are of both spins, and are converged to about 5%, except beside narrow peaks and in dips. Those at the Fermi level are averaged over about 0.1 eV, so beside a steep edge they take in its tail.", "The empty d shell of Sr is projected on for the shares, and not for the counts.", "The d shell of Sr is wide enough to take in part of the neighbours' states, so its weight at the Fermi level can be too high.", "These states are calculated without spin–orbit coupling, which would split Au 5d."], "caution": "Some of these results are doubtful; see the notes after them.", "values": {"filled_shells": {"Au 5d": {"electrons_per_atom": 9.8, "centre_eV": -4.57, "lower_mark_eV": -6.4, "upper_mark_eV": -2.7}}, "states_at_the_fermi_level_per_eV_per_atom": 0.27, "mean_states_per_eV_per_atom_in_ranges_from_the_fermi_level": {"−1.5 to 0 eV": 0.25, "−0.3 to 0 eV": 0.27, "0 to 0.3 eV": 0.29, "0 to 1.5 eV": 0.35}, "shares_at_the_fermi_level_percent": {"Au 5d": 22, "Sr 4d": 9, "the rest": 68}, "states_at_the_fermi_level_per_eV_per_atom_of_its_element": {"Sr 4d": 0.3, "Au 5d": 0.073}}, "structure": {"cell": {"a": 4.698, "b": 5.524, "c": 9.561}, "sites": [["Sr", "1a", 0, 0, 0], ["Mg", "1g", 0, 0.5, 0.5], ["Au", "1d", 0.5, 0, 0.5], ["Au", "1f", 0.5, 0.5, 0], ["Au", "2q", 0, 0, 0.3454], ["Au", "2r", 0, 0.5, 0.1997], ["Au", "4v", 0.5, 0.2463, 0.2469]], "relaxed_in": "r²SCAN", "starting_structure": "a calculated one from the Alexandria database"}, "ground_state": {"method": "r²SCAN", "program": "our DFT code", "energy_above_hull_meV_per_atom": 74, "magnetic_order": "none"}, "notes_on_the_results": {"notes": ["Within 1.5 eV of the Fermi level the density of states, per eV and atom and averaged over about 0.1 eV, is highest (0.42) at +1.05 eV. Within 1.5 eV of the Fermi level it is lowest (0.22) at −0.90 eV.", "The rest of the states lies in shells that aren't named, such as most elements' outer s, or in no orbital, as between the atoms. At the Fermi level it is so large that the named shells are a poor description. Most metals' empty p shells aren't projected on, so their neighbours' counts and shares take in part of that weight."]}, "run_times": {"this_property": ["Our DFT code, r²SCAN single point with density of states, 2 runs (12 atoms, 224 k-points, 1,176-point k-mesh for the density of states): 55 to 71 s each on 16 vCPUs (Intel Xeon).", "Of these, the runs added for the analysis of the shells (methods run: r²SCAN) used 15 vCPU-minutes.", "Of these, the runs added for the analysis of the Fermi level (methods run: r²SCAN) used 19 vCPU-minutes.", "A calculation may also rest on runs that weren't added for it."]}}